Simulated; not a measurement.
{"formula": "Au2Se", "space_group": "P4/nmm", "property": "optical response and colour of a metal", "method": {"name": "r²SCAN+rVV10", "program": "dft", "known_error": "In our tests on 21 metals, its reflectance near 633 nm missed the measured one by 4 percentage points in the median, but by 19 to 28 in copper, TiN and AuAl₂, and in an earlier test by 38 in VN."}, "notes": ["The spectrum is that of independent particles, without local fields or spin–orbit coupling. The free electrons' damping isn't calculated, but taken as 0.1 eV. The transitions between bands are smeared by 0.1 eV, and their lifetimes, which would smooth peaks and dips, are left out.", "A reflectance is a flat surface's at normal incidence, and the colour is that of its mirror reflection in daylight. They and ε are means over polarisations. The film is free-standing and has that mean ε, and the sunlight is AM1.5G. The sphere is far smaller than the wavelength, and a value for a range is a mean over photon energy. The dip is the lowest clear local minimum from 390 to 750 nm, and its place is only rough.", "r²SCAN+rVV10 puts the filled d bands of Au too high, so any transitions from them begin too low, in a true metal by some tenths of an eV. Local fields would change ε most for light polarised perpendicular to its layers."], "caution": "Some of these results are doubtful; see the notes after them.", "values": {"unscreened_plasma_energy_of_free_electrons_eV": null, "polarisation_of_plasmon_and_onset": "none, as they are those of the mean ε", "lowest_plasmon_eV": null, "interband_onset_eV": 0.68, "reflectance_percent": {"450 nm": 40, "550 nm": 35, "633 nm": 35, "650 nm": 35}, "permittivity_at_633_nm": {"ε1": 10, "ε2": 6.7}, "dip_in_reflectance": {"wavelength_nm": 560, "reflectance_percent": 34}, "interband_ε2": {"0.5 eV": 0.01, "0.75 eV": 2.2, "1 eV": 7.4, "1.25 eV": 7.8, "1.5 eV": 12, "2 eV": 6.6, "3 eV": 12, "5 eV": 10}, "colour_CIELAB": {"L*": 66, "a*": 1, "b*": -5, "C*": 5}, "sunlight_absorbed_by_an_opaque_piece_percent": 62, "daylight_through_a_10_nm_film_percent": 45, "width_of_hyperbolic_range_eV": 0.0, "absorption_of_a_small_sphere_in_water_um2_per_um3": {"400 to 700 nm": 8.0, "700 to 1350 nm": 2.6}, "mean_interband_ε2_from_800_to_2500_nm": 6.2}, "structure": {"origin_choice": 2, "cell": {"a": 5.706, "c": 4.421}, "sites": [["Au", "4d", 0, 0, 0], ["Se", "2c", 0.25, 0.25, 0.343]], "relaxed_in": "r²SCAN+rVV10", "starting_structure": "a calculated one from the Open Quantum Materials Database"}, "ground_state": {"method": "r²SCAN+rVV10", "program": "dft", "energy_above_hull_meV_per_atom": 106, "magnetic_order": "none"}, "notes_on_the_results": {"notes": ["In this method it is a semimetal, whose few free carriers depend on how the Fermi level is smeared. Their plasma energy comes out under 0.1 eV, which is too rough to count as a value, and the plasmon gets none either.", "Up to 8 eV, the mean ε₂ of the transitions between bands has local peaks of 13 at 1.5 eV and 13 at 3.2 eV. It first reaches 1 at 0.68 eV.", "At 633 nm, depending on the polarisation, it reflects 36% across c and 33% along c, a contrast of 2 points by the unrounded values.", "The absorption of a small sphere of it in water has no strong, clear peak between 0.5 and 5 eV, but rises to 47 μm² per μm³ by 5 eV. The sphere's plasmon needs ε₁ near −3.5 and a small ε₂.", "From 5.57 eV to 8 eV, the highest that is looked at, ε₁ is negative for one polarisation and positive for another, and that is the widest of several such stretches. But to count as hyperbolic it has to be larger in size than ε₂ in both, and no such range is 0.05 eV wide. Within that stretch it comes nearest at 7.62 eV, where ε is −1.1 + 3.8i across c and 1.2 + 3.9i along c.", "The remaining notes are on the crystal's structure and ground state.", "The crystal's relaxation began in space group P2_1/m with 6 atoms in the primitive cell, and ended within 0.03 Å of the higher symmetry of space group P4/nmm.", "The ground state's bands, in r²SCAN+rVV10, touch or overlap only slightly, and that functional can close a real gap."]}, "run_times": {"this_property": ["r²SCAN+rVV10 single point with independent-particle optics (6 atoms, 400 k-points, 41 empty bands, k·p interpolation between the k-points): 15 min on 4 vCPUs (AMD EPYC)."]}}